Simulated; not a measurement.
{"formula": "AgZn3InS5", "space_group": "P1", "property": "Seebeck coefficient against doping and temperature", "of": {"carriers": "electrons"}, "method": {"name": "Boltzmann equation at a constant relaxation time, on r²SCAN's bands with spin–orbit coupling", "program": "The DFT code and BoltzTraP2 26.3.1", "known_error": "In our only tests with gaps over 1 eV in r²SCAN, on three oxides and TiCoSb, whose gaps reach 2.2 eV, it fell short of all 14 measured coefficients, typically by a third. Our checks add no k-points between the lines that a note describes, so a value can occasionally be off by several times what they show, above all where many bands cross near an edge, as in a supercell."}, "notes": ["Each mass is that of one parabolic band with as many electrons and the same conductivity or Seebeck coefficient.", "The values without an axis are for grains of all orientations side by side. In so low a symmetry the axes are the conductivity's principal ones, which are found anew at each doping and temperature.", "While one sign of carrier conducts, the coefficient depends on how the relaxation time changes with energy, and not on its length. The second set of values has scattering in proportion to the density of states, which in doped crystals missed measurements by more, nearly always falling short, and sometimes had the wrong sign.", "The highest power factor is sought among the dopings of 10¹⁷ to 10²¹ per cm³ that give the coefficient the carriers' own sign, and leave the Fermi level within 0.5 eV of the gap.", "Doping only moves the Fermi level in the static crystal's bands, which is crude at 10²¹ per cm³. Phonon drag and polarons are left out, and whether the crystal can be so doped or so heated isn't calculated.", "The remaining notes are on the crystal's structure and ground state.", "r²SCAN puts Cu's and Ag's filled d levels too high, so such a compound's gap is typically 0.6 to 1.1 eV too narrow, and can close."], "caution": "Some of these results are doubtful; see the notes after them.", "structure": {"cell": {"a": 6.433, "b": 6.788, "c": 10.397, "alpha": 70.84, "beta": 89.95, "gamma": 89.91}, "sites": [["Ag", "1a", 0, 0, 0], ["Ag", "1a", 0.498, 0.5224, 0.6046], ["Zn", "1a", 0.0013, 0.1942, 0.5921], ["Zn", "1a", 0.4951, 0.9396, 0.7926], ["Zn", "1a", 0.4966, 0.3366, 0.0077], ["Zn", "1a", 0.496, 0.1272, 0.4069], ["Zn", "1a", 0.9893, 0.3921, 0.2111], ["Zn", "1a", 0.9945, 0.8012, 0.4052], ["In", "1a", 0.4966, 0.7371, 0.1987], ["In", "1a", 0.9962, 0.603, 0.803], ["S", "1a", 0.3585, 0.8151, 0.3969], ["S", "1a", 0.3602, 0.1768, 0.5982], ["S", "1a", 0.3605, 0.3867, 0.2072], ["S", "1a", 0.3802, 0.6019, 0.8181], ["S", "1a", 0.3932, 0.0177, 0.9891], ["S", "1a", 0.8579, 0.9498, 0.785], ["S", "1a", 0.8591, 0.3456, 0.0143], ["S", "1a", 0.8622, 0.1266, 0.4004], ["S", "1a", 0.8807, 0.7168, 0.2165], ["S", "1a", 0.8926, 0.5239, 0.596]], "relaxed_in": "r²SCAN", "starting_structure": "a calculated one from the Materials Project"}, "values": {"net_doping_per_cm3": [1e+18, 1e+19, 1e+20, 1e+21], "seebeck_coefficient_microvolt_per_K": {"300 K": [-282, -113, -30, null], "600 K": [-374, -187, -60, null], "900 K": [-430, -238, -88, null]}, "seebeck_coefficient_with_scattering_by_density_of_states_microvolt_per_K": {"300 K": [-234, -75, -9, null], "600 K": [-319, -136, -21, null], "900 K": [-370, -180, -36, null]}, "seebeck_coefficient_by_axis_microvolt_per_K": {"best conducting": {"300 K": [-282, -114, -31, null], "600 K": [-374, -188, -61, null], "900 K": [-431, -240, -90, null]}, "second": {"300 K": [-282, -113, -30, null], "600 K": [-373, -187, -60, null], "900 K": [-429, -238, -88, null]}, "third": {"300 K": [-282, -113, -30, null], "600 K": [-373, -187, -60, null], "900 K": [-429, -238, -87, null]}}, "conductivity_over_relaxation_time_1e18_per_ohm_m_s": {"300 K": [0.14, 1.3, 10, null], "600 K": [0.13, 1.2, 9.7, null], "900 K": [0.12, 1.2, 9.3, null]}, "conductivity_over_relaxation_time_by_axis_1e18_per_ohm_m_s": {"best conducting": {"300 K": [0.15, 1.4, 11, null], "600 K": [0.14, 1.4, 11, null], "900 K": [0.13, 1.3, 10, null]}, "second": {"300 K": [0.14, 1.3, 9.6, null], "600 K": [0.12, 1.2, 9.3, null], "900 K": [0.11, 1.1, 8.9, null]}, "third": {"300 K": [0.13, 1.3, 9.4, null], "600 K": [0.12, 1.2, 9.1, null], "900 K": [0.11, 1.1, 8.7, null]}}, "undoped_seebeck_coefficient_microvolt_per_K": {"900 K": -800}, "undoped_seebeck_coefficient_with_scattering_by_density_of_states_microvolt_per_K": {"900 K": -956}, "undoped_seebeck_coefficient_by_axis_microvolt_per_K": {"best conducting": {"900 K": -802}, "second": {"900 K": -706}, "third": {"900 K": -902}}, "undoped_conductivity_over_relaxation_time_1e18_per_ohm_m_s": {"900 K": 0.00013}, "undoped_conductivity_over_relaxation_time_by_axis_1e18_per_ohm_m_s": {"best conducting": {"900 K": 0.00015}, "second": {"900 K": 0.00013}, "third": {"900 K": 0.00012}}, "undoped_carriers_of_each_sign_per_cm3": {"900 K": 1000000000000000.0}, "fermi_level_above_the_conduction_band_bottom_eV": {"300 K": [-0.01, 0.08, 0.34, null], "600 K": [-0.09, 0.05, 0.33, null], "900 K": [-0.19, 0.0, 0.31, null]}, "conductivity_mass_in_electron_masses": {"300 K": [0.2, 0.21, 0.28, null], "600 K": [0.22, 0.23, 0.29, null], "900 K": [0.24, 0.24, 0.3, null]}, "seebeck_mass_in_electron_masses": {"300 K": [0.19, 0.19, 0.22, null], "600 K": [0.2, 0.2, 0.22, null], "900 K": [0.2, 0.21, 0.22, null]}, "highest_power_factor_over_relaxation_time_1e10_W_per_m_K2_s": {"300 K": 1.7, "600 K": 4.7, "900 K": 8.2}, "doping_at_that_power_factor_per_cm3": {"300 K": 7e+18, "600 K": 2e+19, "900 K": 4e+19}, "seebeck_coefficient_at_that_power_factor_microvolt_per_K": {"300 K": -135, "600 K": -137, "900 K": -141}, "gap_of_these_bands_eV": 1.74}, "ground_state": {"method": "r²SCAN", "program": "dft", "energy_above_hull_meV_per_atom": 15, "magnetic_order": "none"}, "notes_on_the_results": {"notes": ["The bands have a gap of 1.74 eV, against a gap of 1.74 eV without spin–orbit coupling.", "Within 0.3 eV of their bottom, the conduction bands have minima at Γ (one valley).", "The sums count the calculated bands' states within 1.2 eV of the band edges, with BoltzTraP2's limit on the Fermi function's argument (fd._FD_XMAX) set to 60. For the second set, our script finds the mean squared velocity at each energy in bins of 0.005 meV, on up to eight randomly shifted k-meshes.", "BoltzTraP2 interpolated the bands from 632 k-points that symmetry leaves distinct, and misses further points near the edges by about 1 meV. The crystal's lattice planes lie up to 9.8 Å apart, so each k-point near a band edge was put on a line of 12 across the zone, at right angles to those planes. As a check, the sums were repeated with lines of half as many, and with a Fourier series that is smoother from one line to the next, each time with other random shifts. That changes the given tables of Seebeck coefficients and conductivities by 2% or less, with a coefficient's size taken as at least 86 μV/K and at most 500.", "The undoped values hang on the gap, and the coefficient above all on the assumption that electrons and holes have the same relaxation time. At 900 K they hold only for a perfect crystal, since a real one's defects can outnumber so few carriers. At 300 and 600 K so few carriers cross the gap that they aren't given.", "A null Seebeck coefficient at one doping is where the Fermi level would lie over 0.5 eV beyond the gap, which wasn't calculated."]}, "run_times": {"this_property": ["r²SCAN+SOC single point with band energies, 4 runs (20 atoms, 24 k-points): from 26 s (bands at 7 k-points) to 1.9 min (bands at 101 k-points) on 16 vCPUs (AMD EPYC), summing to 4.4 min.", "r²SCAN+SOC single point with band energies, 3 runs (20 atoms, 24 k-points, bands at 147 k-points): 3.5 to 7.0 min each on 16 vCPUs (Intel Xeon), summing to 18 min.", "BoltzTraP2, band interpolation and Boltzmann transport, 3 runs (20 atoms, 20 bands): from 40 s to 75 s (both of those: 632 irreducible k-points) on 4 vCPUs (AMD EPYC), summing to 3.1 min.", "BoltzTraP2, band interpolation and search for valleys (20 atoms, 20 bands, 197 irreducible k-points): 12 s on 4 vCPUs (AMD EPYC).", "Together these used 6.1 vCPU-hours."]}}